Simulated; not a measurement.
{"material": "amorphous Ta₈₂Al₁₈ oxide", "nominal_atomic_percent": {"Al": 5.42, "O": 69.88, "Ta": 24.7}, "how_its_cells_were_made": "The learned potential PET-MAD-S 1.6 cooled 6 melts of about 100 atoms (starting temperature 4300 to 4400 K) at 94 to 97 K/ps, with its pressure corrected to DFT's, to 45% of their starting temperature, and then to 300 K in a few ps. VASP, in r²SCAN+rVV10 without spin, then relaxed each glass's atoms and volume at 0 K. Springs kept the hot anions from pairing. So fast a quench leaves more disorder than a real glass has, and the composition may really crystallise or unmix.", "cell": "Number 4 of 6. One cell's values scatter about the glass's.", "atoms_in_the_cell": {"Al": 6, "O": 69, "Ta": 24}, "structure": {"method": "A learned potential's quench, last relaxed in r²SCAN+rVV10 by our DFT code.", "cubic_cell_side_angstrom": 10.863, "positions_angstrom": {"Al": [[4.98, 4.38, 9.1], [8.35, 9.73, 4.96], [3.97, 6.84, 0.01], [0.82, 8.18, 2.65], [5.9, 6.66, 8.39], [4.53, 10.63, 3.15]], "O": [[2.48, 10.26, 10.46], [2.55, 5.77, 0.11], [10.05, 1.13, 8.16], [5.39, 0.4, 10.53], [7.54, 3.56, 5.49], [2.9, 7.58, 9.35], [6.98, 7.03, 6.88], [2.72, 2.07, 10.58], [6.88, 7.89, 9.2], [6.07, 0.6, 3.01], [0.99, 5.97, 8.65], [9.41, 6.86, 8.14], [9.49, 5.12, 2.12], [0.74, 1.2, 2.75], [1.36, 6.59, 2.21], [4.76, 6.45, 1.73], [8.41, 9.82, 8.77], [5.61, 2.82, 9.64], [8.18, 0.65, 4.64], [9.45, 8.6, 6.14], [9.7, 9.37, 0.17], [4.47, 1.25, 7.31], [5.2, 5.96, 9.91], [4.7, 8.48, 0.05], [3.31, 4.77, 3.2], [9.13, 0.14, 2.29], [6.37, 4.91, 7.97], [1.61, 3.52, 1.47], [5.76, 2.67, 1.57], [5.91, 6.47, 4.53], [0.2, 4.43, 3.92], [10.29, 4.31, 6.72], [0.31, 9.65, 8.75], [1.48, 9.62, 1.91], [0.64, 3.53, 9.0], [2.43, 5.2, 6.04], [5.0, 4.42, 6.02], [5.59, 9.98, 8.34], [10.39, 2.15, 5.46], [8.8, 2.71, 3.48], [3.07, 10.1, 7.61], [3.25, 4.51, 8.72], [8.55, 5.72, 5.11], [0.19, 4.89, 0.06], [3.79, 10.75, 4.73], [7.18, 9.74, 0.7], [8.96, 3.78, 8.8], [4.06, 3.94, 0.47], [7.24, 9.76, 6.36], [9.0, 6.16, 10.42], [2.87, 2.36, 5.06], [1.28, 10.62, 5.92], [10.14, 10.15, 4.51], [1.8, 1.91, 7.28], [4.88, 8.9, 2.96], [7.53, 4.01, 0.14], [9.97, 8.09, 2.47], [1.22, 8.18, 4.35], [5.98, 1.39, 5.47], [3.63, 0.72, 1.84], [5.23, 3.35, 3.81], [0.27, 0.81, 0.01], [8.49, 1.28, 10.38], [4.39, 6.76, 7.45], [7.44, 7.37, 1.54], [6.7, 5.11, 2.44], [7.57, 8.83, 3.58], [1.61, 7.91, 7.03], [7.3, 1.65, 7.96]], "Ta": [[3.54, 4.04, 4.93], [0.51, 8.97, 5.8], [7.64, 2.69, 9.59], [9.49, 4.11, 4.99], [2.61, 6.26, 7.61], [6.01, 9.45, 10.15], [0.58, 4.96, 2.1], [10.02, 1.08, 3.79], [2.05, 4.08, 10.44], [6.71, 5.29, 5.93], [8.68, 9.26, 1.8], [1.71, 0.44, 1.18], [8.07, 5.56, 1.07], [6.84, 1.96, 3.97], [4.93, 4.42, 2.16], [10.17, 5.3, 9.15], [6.21, 0.43, 7.14], [4.55, 1.88, 0.34], [0.11, 2.52, 7.42], [3.01, 0.69, 6.23], [2.17, 9.27, 8.95], [9.87, 10.76, 9.75], [6.04, 7.48, 2.94], [8.27, 8.26, 7.69]]}}, "density": {"method": "The volume that VASP's r²SCAN+rVV10 gave after the learned potential's quench.", "known_error": "It was 4% from the measured density (root mean square) in 45 oxide glasses and dense films.", "g_per_cm3": 7.27}, "thermal_conductivity": {"method": "Calculated by the harmonic theory of Allen and Feldman, in r²SCAN+rVV10 without spin, by our plane-wave PAW DFT code. That relaxed the cell's atoms again at its volume, to 0.003 eV/Å, and found its force constants by perturbation theory, at 500 eV and Γ. They were interpolated to 4×4×4 wavevectors, with the long-ranged forces of the Born charges. A mode's diffusivity sums its couplings to the others by the heat flux, and we gave that sum's delta function a Gaussian's standard deviation of 1.2 meV, which is four spacings of the lower half of the modes. The modes have Bose–Einstein statistics, and the structure is frozen at every temperature. Anharmonicity, the long free paths of sound waves, any electrons' heat and a film's interfaces are left out.", "known_error": "It usually reads low, and it failed its check on films. For about 55 bulk oxide glasses at room temperature, it gave a median 0.8 of the measured value, and 0.65 to 1.1 for eight in ten. About a quarter of those were measured as diffusivities, which we multiplied by our own heat capacities. For 19 oxide and nitride films the median was 0.8 too, but that range was 0.5 to 1.6, and it predicted the changes between one laboratory's films no better than assuming none. In–Zn and In–Ga–Zn oxides read 0.45 to 0.75, and no oxide of Hf or Zr could be checked. Other temperatures are nearly unchecked, and the cold values can be much lower still, as Si₃N₄'s was at 100 K.", "at_300_k_w_per_m_k": 0.736, "along_x_y_and_z_at_300_k_w_per_m_k": [0.732, 0.726, 0.749], "by_temperature_w_per_m_k": {"100 K": 0.365, "150 K": 0.503, "200 K": 0.604, "250 K": 0.679, "300 K": 0.736, "400 K": 0.81, "500 K": 0.854, "600 K": 0.881}}, "dielectric_response": {"method": "Perturbation theory in r²SCAN+rVV10 by our DFT code, on a shifted 2×2×2 mesh, with the ions' part from the harmonic modes at Γ. One soft mode can dominate that part in a cell.", "known_error": "These weren't themselves checked against measurements. In 356 oxide cells both constants were a median 2% above those of a method in VASP, whose static constant erred by about 25% against measured oxides. That one was 1.6 to 1.8 times too high for five of nine films with much La or Zr, and only 0.4 to 0.6 of the four highest measured constants, those of Nb₂O₅, SrTa₂O₆, LaLuO₃ and a bismuth borate.", "electronic_dielectric_constant": 4.2, "static_dielectric_constant": 19.2, "mean_born_charges_e": {"Al": 3.31, "O": -2.4, "Ta": 6.07}}, "run_times": ["r²SCAN+rVV10 relaxation, perturbation theory with a field and Allen–Feldman sums in our DFT code (99 atoms): 560 s on 16 vCPUs (AMD EPYC)."]}